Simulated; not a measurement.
{"formula": "YCl3", "space_group": "C2/m", "property": "relaxed structure and ground state", "method": {"name": "revPBE", "program": "dft", "in_general": "The crystal is relaxed with density functional theory in a plane-wave PAW code, using revPBE, a GGA functional, with spin. DFT starts from a learned potential's guess (PET-MAD or PET-OMat) where that lies near the starting structure, and from the starting structure too where the guess goes far. A few collinear magnetic orders are tried wherever a moment survives, and the relaxation keeps the starting symmetry unless such an order lowers it. All this is at 0 K, for perfectly ordered crystals, without zero-point energy, spin–orbit coupling, a Hubbard U or long-range dispersion forces."}, "caution": "Some of these results are doubtful; see the notes after them.", "structure": {"cell": {"a": 7.086, "b": 12.272, "c": 8.353, "beta": 106.83}, "sites": [["Y", "4g", 0, 0.1666, 0], ["Cl", "4i", 0.1843, 0, 0.1886], ["Cl", "8j", 0.2456, 0.19, 0.8114]], "relaxed_in": "revPBE", "starting_structure": "a measured one from the Crystallography Open Database", "before_relaxation": {"space_group": "C2/m", "cell": {"a": 6.92, "b": 11.94, "c": 6.44, "beta": 111}, "sites": [["Y", "4g", 0, 0.166, 0], ["Cl", "4i", 0.211, 0, 0.247], ["Cl", "8j", 0.229, 0.179, 0.76]]}}, "values": {"volume_Å3_per_atom": 43.45, "density_g_per_cm3": 1.87, "formation_energy_eV_per_atom": -2.3, "band_gap_eV": 5.17, "least_direct_gap_eV": 5.2, "magnetic_order": "none"}, "measured": ["Measured at an unlisted temperature: a = 6.920 Å, b = 11.940 Å, c = 6.440 Å and β = 111.00° (Templeton and Carter, Journal of Physical Chemistry 58, 940, 1954; COD 1528118). The relaxed volume is 40.0% larger. In the measured cell, the relaxed fractional coordinates put the farthest atom 0.35 Å from its measured place."], "notes_on_the_results": {"notes": ["Relaxed YCl₃: space group C2/m, 8 atoms in the primitive cell, 43.45 Å³ per atom, 1.87 g/cm³", "Neighbours: Y has 6 Cl at 2.68 Å [YCl₆ octahedron, angles 80 to 98°]. Cl1 has 2 Y at 2.68 Å (100° apart). Cl2 has 2 Y at 2.68 Å (100° apart).", "The strongest bonds, judged by their lengths, form layers, and the shortest contact between those is Cl–Cl at 5.36 Å.", "DFT ends in this structure from a learned potential's guess, which lay near the starting structure.", "Formation energy: −2.300 eV per atom, from hcp Y (space group P6_3/mmc) and Cl₂ molecules.", "Magnetism: no moments survive from a start with parallel spins.", "Band gap (revPBE): 5.17 eV, indirect, from a point near k = (0, 0.67, 0) to a point near k = (0.28, 0.91, 0.27). The least direct gap is 5.20 eV, at the zone-boundary point k = (0, 1, 0). Here k is in the reciprocal axes of the conventional cell."], "on_the_method": {"caveats": ["Its layers, chains or molecules are all but unbound in this functional, so its volume probably depends on where the relaxation stopped."]}}, "run_times": {"this_calculation": ["revPBE single point (8 atoms, 36 k-points, spin-polarised): 7 s on 4 vCPUs (AMD EPYC).", "revPBE relaxation, 2 runs (8 atoms): 6 s (24 k-points, 2 steps) and 9 s (36 k-points, 11 steps) on 4 vCPUs (AMD EPYC).", "revPBE relaxation (8 atoms, 108 k-points, 2 steps): 7 s on 16 vCPUs (AMD EPYC).", "revPBE single point with band energies, 3 runs (8 atoms, 24 k-points): from 5 s (bands at 17 k-points) to 9 s (bands at 60 k-points) on 4 vCPUs (AMD EPYC), summing to 23 s.", "Together these used 4.9 vCPU-minutes."]}}